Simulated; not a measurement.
{"formula": "Rb3NiO2", "space_group": "P4_12_12", "property": "band gap and magnetic moments under pressure", "method": {"name": "r²SCAN, from cells of slightly less and more volume with the shape and atoms relaxed, at 0 K", "program": "dft", "known_error": "In our tests of r²SCAN on nine mostly stiff crystals without moments, the gap's dE/d ln V was on average 1.0 eV from the measured one and its dE/dP 7 meV per GPa, though a soft crystal's error per GPa can be many times that, and those tests say nothing of a magnet's slopes."}, "notes": ["The remaining notes are on the crystal's structure and ground state.", "r²SCAN can choose the wrong magnetic order, or give one to a crystal that really has none."], "caution": "The crystal's structure or ground state is in some doubt; see the notes after the results.", "structure": {"cell": {"a": 6.282, "c": 14.517}, "sites": [["Rb", "4a", 0.0361, 0.0361, 0], ["Rb", "8b", 0.0164, 0.4834, 0.6249], ["Ni", "4a", 0.5027, 0.5027, 0], ["O", "8b", 0.1928, 0.2015, 0.2412]], "relaxed_in": "r²SCAN", "starting_structure": "a calculated one from the Materials Project"}, "values": {"gap_slope_with_pressure_meV_per_GPa": null, "gap_slope_with_log_volume_eV": null, "least_direct_gap_slope_with_log_volume_eV": null, "log_moment_slope_with_log_volume": null, "hydrostatic_bulk_modulus_GPa": null}, "ground_state": {"method": "r²SCAN", "program": "dft", "energy_above_hull_meV_per_atom": 0, "band_gap_eV": 0.75, "magnetic_order": "ferromagnetic", "kind_of_order_is_decided_in_this_method": false}, "notes_on_the_results": {"notes": ["Under pressure the structure rearranges, with atoms moving by up to 0.17 Å, so the numbers that follow may be far off, and don't count as results. With 2% less and more volume (steps of 0.02 in ln V), and the shape and atoms relaxed, in the same magnetic order, the pressure changes by +0.46 and −0.43 GPa, which is a bulk modulus of 22.4 GPa. Each 1% of volume changes a by 0.19% and c by 0.62%. The r²SCAN gap changes by −3 meV when squeezed and by +5 meV when stretched, so dE/d ln V is 0.19 eV and dE/dP is −8.5 meV per GPa. The least direct gap changes by −2 meV when squeezed and by +4 meV when stretched, so its dE/d ln V is 0.14 eV and its dE/dP is −6.4 meV per GPa. The integral of the spin density's size, which is 0.21 μB per atom, changes by −0.48% when squeezed and by +0.50% when stretched, so d ln m/d ln V is 0.24. The net moment doesn't change.", "The remaining notes are on the crystal's structure and ground state.", "The magnetic order is undecided, since the lowest states are too close to rank with confidence.", "The gap depends on the order: in r²SCAN and on the same k-points, another state, with opposed spins and no net moment, has a gap that is 0.12 eV wider.", "Without a U, the gap in r²SCAN of a compound with moments on an open d shell can be several times too narrow."]}, "run_times": {"this_property": ["r²SCAN relaxation in a fixed cell, 5 runs (24 atoms, 72 k-points, spin-polarised): from 27 s (1 step) to 84 s (5 steps) on 16 vCPUs, summing to 4.5 min.", "r²SCAN single point with band energies, 3 runs (24 atoms, 72 k-points, bands at 18 k-points, spin-polarised): 23 to 83 s each on 16 vCPUs, summing to 2.3 min.", "Together these used 1.8 vCPU-hours."]}}